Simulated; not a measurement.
{"formula": "La3BiO7", "space_group": "Cmcm", "property": "Seebeck coefficient against doping and temperature", "of": {"carriers": "electrons"}, "method": {"name": "Boltzmann equation at a constant relaxation time, on HSE06's bands with spin–orbit coupling, as our own script fitted them to its levels and r²SCAN's", "program": "The DFT code and BoltzTraP2 26.3.1"}, "notes": ["BoltzTraP2 interpolated the bands from 107 k-points that symmetry leaves distinct, and misses further points near the edges by about 1 meV.", "Each mass is that of one parabolic band with as many electrons and the same conductivity or Seebeck coefficient.", "The values without an axis are for grains of all orientations side by side.", "While one sign of carrier conducts, the coefficient depends on how the relaxation time changes with energy, and not on its length. The second set of values has scattering in proportion to the density of states, which in doped crystals missed measurements by more, nearly always falling short, and sometimes had the wrong sign.", "The highest power factor is sought among the dopings of 10¹⁷ to 10²¹ per cm³ that give the coefficient the carriers' own sign, and leave the Fermi level within 0.5 eV of the gap.", "Doping only moves the Fermi level in the static crystal's bands, which is crude at 10²¹ per cm³. Phonon drag and polarons are left out, and whether the crystal can be so doped or so heated isn't calculated.", "The remaining notes are on the crystal's structure and ground state.", "The gap in r²SCAN is typically 20 to 30% too narrow, by our tests."], "caution": "Some of these results are doubtful; see the notes after them.", "structure": {"cell": {"a": 7.856, "b": 11.203, "c": 7.996}, "sites": [["La", "4a", 0, 0, 0], ["La", "8g", 0.2358, 0.2642, 0.25], ["Bi", "4b", 0, 0.5, 0], ["O", "4c", 0, 0.1349, 0.25], ["O", "4c", 0, 0.4314, 0.25], ["O", "4c", 0, 0.8718, 0.25], ["O", "16h", 0.198, 0.3763, 0.5275]], "relaxed_in": "r²SCAN", "starting_structure": "a calculated one from the Alexandria database"}, "values": {"net_doping_per_cm3": [1e+18, 1e+19, 1e+20, 1e+21], "seebeck_coefficient_microvolt_per_K": {"300 K": [-454, -260, -98, -27], "600 K": [-547, -350, -167, -50], "900 K": [-603, -405, -216, -70]}, "seebeck_coefficient_with_scattering_by_density_of_states_microvolt_per_K": {"300 K": [-400, -210, -61, -1], "600 K": [-489, -293, -114, -2], "900 K": [-540, -343, -154, -11]}, "seebeck_coefficient_by_axis_microvolt_per_K": {"a": {"300 K": [-453, -259, -96, -18], "600 K": [-543, -346, -162, -32], "900 K": [-594, -396, -206, -44]}, "b": {"300 K": [-454, -260, -97, -22], "600 K": [-546, -349, -166, -40], "900 K": [-599, -402, -211, -54]}, "c": {"300 K": [-456, -262, -100, -39], "600 K": [-551, -355, -172, -71], "900 K": [-615, -418, -230, -99]}}, "conductivity_over_relaxation_time_1e18_per_ohm_m_s": {"300 K": [0.037, 0.36, 3.4, 23], "600 K": [0.033, 0.33, 3.1, 21], "900 K": [0.03, 0.3, 2.8, 20]}, "conductivity_over_relaxation_time_by_axis_1e18_per_ohm_m_s": {"a": {"300 K": [0.033, 0.33, 3.0, 18], "600 K": [0.03, 0.3, 2.8, 16], "900 K": [0.026, 0.26, 2.4, 14]}, "b": {"300 K": [0.043, 0.42, 3.9, 25], "600 K": [0.039, 0.38, 3.6, 23], "900 K": [0.034, 0.34, 3.2, 21]}, "c": {"300 K": [0.034, 0.33, 3.2, 25], "600 K": [0.031, 0.31, 3.0, 25], "900 K": [0.029, 0.29, 2.8, 24]}}, "fermi_level_above_the_conduction_band_bottom_eV": {"300 K": [-0.07, -0.01, 0.1, 0.38], "600 K": [-0.2, -0.08, 0.07, 0.37], "900 K": [-0.36, -0.17, 0.03, 0.35]}, "conductivity_mass_in_electron_masses": {"300 K": [0.77, 0.78, 0.83, 1.3], "600 K": [0.85, 0.85, 0.9, 1.3], "900 K": [0.94, 0.95, 0.99, 1.4]}, "seebeck_mass_in_electron_masses": {"300 K": [0.74, 0.74, 0.75, 0.9], "600 K": [0.76, 0.76, 0.77, 0.83], "900 K": [0.78, 0.78, 0.79, 0.8]}, "highest_power_factor_over_relaxation_time_1e10_W_per_m_K2_s": {"300 K": 3.4, "600 K": 8.9, "900 K": 15}, "doping_at_that_power_factor_per_cm3": {"300 K": 5e+19, "600 K": 1e+20, "900 K": 2e+20}, "seebeck_coefficient_at_that_power_factor_microvolt_per_K": {"300 K": -134, "600 K": -143, "900 K": -152}, "gap_of_these_bands_eV": 2.76}, "ground_state": {"method": "r²SCAN", "program": "dft", "energy_above_hull_meV_per_atom": 0, "magnetic_order": "none"}, "notes_on_the_results": {"notes": ["The bands are r²SCAN's, corrected by a fit to HSE06's own levels at 38 k-points. Near the edges the fit misses a point that is left out of it by about 7 meV, on average.", "The bands have a gap of 2.76 eV, against a gap of 1.86 eV in r²SCAN with spin–orbit coupling. HSE06 places f bands only roughly, so these results would be unreliable if the narrow f bands of La lay near a band edge, which this calculation doesn't tell.", "Within 0.3 eV of their bottom, the conduction bands have minima at Γ (one valley)."], "on_the_method": {"known_error": "In our only tests with gaps over 1 eV in r²SCAN, on three oxides and TiCoSb, whose gaps reach 2.2 eV, it fell short of all 14 measured coefficients, typically by a third."}}, "run_times": {"this_property": ["r²SCAN+SOC single point with band energies, 5 runs (22 atoms, 36 k-points): from 20 s (bands at 5 k-points) to 86 s (bands at 55 k-points) on 16 vCPUs (AMD EPYC), summing to 3.9 min.", "Gaussian-process model of a hybrid's correction to the bands, 3 runs: 1 to 2 s each on 4 vCPUs (Intel Xeon), summing to 5 s.", "HSE06+SOC single point with band energies, 5 runs (22 atoms, 3×3×3 k-mesh, bands at 6 k-points, light settings): 2.2 to 2.7 min each on 32 vCPUs (AMD EPYC), summing to 12 min.", "BoltzTraP2, band interpolation and Boltzmann transport (22 atoms, 17 bands, 107 irreducible k-points): 4 s on 4 vCPUs (Intel Xeon).", "BoltzTraP2, band interpolation and search for valleys (22 atoms, 17 bands, 107 irreducible k-points): 2 s on 4 vCPUs (Intel Xeon).", "Together these used 7.6 vCPU-hours."]}}